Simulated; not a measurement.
{"formula": "Ta6V3Co3C2", "space_group": "Imm2", "property": "magnetic ground state among collinear orders", "method": {"name": "r²SCAN", "program": "dft", "known_error": "On metals of V to Ni other than oxides and halides in our tests, it told rightly whether a magnet has a net moment or is an antiferromagnet in 82 of 96, made strong magnets' net moments 14% too large on average, and gave moments to 13 of 22 that have no magnetic order. Its competing phases and elements may have used any of our builds. Put on one zero, their energies agreed within 0.13 meV per atom in nine of ten, but about one magnetic run in fifty ended in another state."}, "notes": ["The moments are spins alone, and a site's is that within a sphere whose radius is about 0.4 of its atom's shortest bond.", "A label such as Ta1 counts that element's sites, in the structure's order.", "The values with spin–orbit coupling rest on a further run, with no atom moved and the spins started along c. All the others leave it out.", "Moments that are too large can reverse the polarisation's sign, as they do in iron.", "r²SCAN puts the magnetic metals Cr, Fe and Co too low in energy beside many of their compounds, so one that has been made can seem unstable, most of all where that element is among its competing phases.", "In our tests r²SCAN made most magnetic metals' net moments too large, a few by over half. A weak moment can be several times too large, and even a large one may not be real."], "caution": "Some of these results are doubtful; see the notes after them.", "structure": {"cell": {"a": 8.116, "b": 8.115, "c": 11.483}, "sites": [["Ta", "2a", 0, 0, 0], ["Ta", "2a", 0, 0, 0.3829], ["Ta", "2b", 0, 0.5, 0.1337], ["Ta", "2b", 0, 0.5, 0.7512], ["Ta", "8e", 0.1905, 0.191, 0.1897], ["Ta", "8e", 0.1913, 0.3093, 0.9391], ["V", "4c", 0.2405, 0, 0.8125], ["V", "4d", 0, 0.2493, 0.5698], ["V", "4d", 0, 0.3401, 0.3608], ["Co", "4c", 0.1584, 0, 0.6094], ["Co", "4c", 0.3395, 0, 0.0214], ["Co", "4d", 0, 0.1591, 0.7679], ["C", "4c", 0.2496, 0, 0.3139], ["C", "4d", 0, 0.2485, 0.0645]], "relaxed_in": "r²SCAN", "starting_structure": "a calculated one from the Materials Project"}, "values": {"magnetic_order": "ferromagnetic", "kind_of_order_is_decided_in_this_method": true, "net_moment_μB_per_formula_unit": 3.72, "magnetisation_T": 0.23, "site_moments_μB": {"Ta1": 0.08, "Ta4": 0.09, "Ta6": 0.04, "V1": 0.13, "V3": -0.18, "Co1": 1.24, "Co2": 1.26, "Co3": 1.19}, "spin_polarisation_at_fermi_level_percent": -1, "with_spin_orbit": {"sizes_of_spin_moments_μB": {"V": {"from": 0.02, "to": 0.15}, "Co": 1.22}, "net_spin_moment_μB_per_formula_unit": 3.71}, "without_it_on_the_same_k_points": {"sizes_of_spin_moments_μB": {"V": {"from": 0.02, "to": 0.16}, "Co": 1.23}, "net_spin_moment_μB_per_formula_unit": 3.75}, "list_of_orders": [{"order": "parallel spins", "energy_meV_per_magnetic_atom": 0}, {"order": "spins opposed in none of the Co1–Co1 pairs at 2.57 Å, none of the Co1–Co3 pairs at 2.57 Å, none of the Co2–Co2 pairs at 2.61 Å, none of the Co2–Co3 pairs at 4.17 Å and half at 4.21 Å", "energy_meV_per_magnetic_atom": 11.6}, {"order": "spins opposed in none of the Co1–Co1 pairs at 2.57 Å, none of the Co1–Co3 pairs at 2.57 Å, none of the Co2–Co2 pairs at 2.61 Å, half of the Co2–Co3 pairs at 4.17 Å and none at 4.21 Å", "energy_meV_per_magnetic_atom": 18.7}, {"order": "spins opposed in all of the Co1–Co1 pairs at 2.57 Å, half of the Co1–Co3 pairs at 2.57 Å, none of the Co2–Co2 pairs at 2.61 Å, none of the Co2–Co3 pairs at 4.17 Å and half at 4.21 Å", "energy_meV_per_magnetic_atom": 22}]}, "ground_state": {"method": "r²SCAN", "program": "dft", "energy_above_hull_meV_per_atom": 10}, "notes_on_the_results": {"notes": ["By their coarse meshes of k-points, the list's energies can be several meV off.", "The polarisation is averaged over about 0.1 eV, and is negative since it favours the minority spin.", "This is the lowest state found from 24 collinear starts. The list's distances and energies, per Co, are from rougher runs with fewer k-points, on the structure relaxed from parallel spins. With the two compared states relaxed and with the full k-points, the best other state lies 10.1 meV per Co higher. The list leaves out further states, from +19.2 up."]}}